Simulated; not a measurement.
{"formula": "Pd8Al2Ge", "space_group": "C2/m", "property": "plasma frequency and Fermi velocity", "method": {"name": "r²SCAN", "program": "The DFT code and BoltzTraP2 26.3.1", "known_error": "In our tests on 28 metals, its plasma frequencies missed the measured ones by 13% in the median and were mostly too high, most of all in the magnets Fe and FeSn, at 1.7 and 2.6 times the measured."}, "notes": ["BoltzTraP2 interpolated the bands from 7352 irreducible k-points. The sums over the Fermi surface are at 300 K, without spin–orbit coupling. The plasma frequency is Drude's, unscreened. All electrons are taken to have one mean free path λ, which isn't calculated. Correlations that make electrons heavier are left out."], "structure": {"cell": {"a": 14.347, "b": 4.103, "c": 5.868, "beta": 108.67}, "sites": [["Pd", "4i", 0.0968, 0, 0.4549], ["Pd", "4i", 0.1664, 0, 0.9513], ["Pd", "4i", 0.3059, 0, 0.7162], ["Pd", "4i", 0.474, 0, 0.2267], ["Al", "4i", 0.3143, 0, 0.3095], ["Ge", "2a", 0, 0, 0]], "relaxed_in": "r²SCAN", "starting_structure": "a calculated one from the Alexandria database"}, "values": {"plasma_frequency_eV": 4.59, "rms_fermi_velocity_1e5_m_per_s": 5.47, "resistivity_times_mean_free_path_1e-16_ohm_m2": 13.5, "lowest_plasma_frequency_eV": 4.32, "highest_plasma_frequency_eV": 4.86, "resistivity_times_mean_free_path_along_best_axis_1e-16_ohm_m2": 12.4, "resistivity_times_mean_free_path_along_worst_axis_1e-16_ohm_m2": 14.9}, "ground_state": {"method": "r²SCAN", "program": "dft", "energy_above_hull_meV_per_atom": 33, "magnetic_order": "none"}, "notes_on_the_results": {"notes": ["The plasma frequency is 4.86 eV along b, 4.59 along c and 4.32 normal to the bc plane, with a root mean square of 4.59. On their own k-mesh, these sums have 0.40 states per eV and atom at the Fermi level.", "The resistivity times λ is 12.4 × 10⁻¹⁶ Ω m² along b, 13.6 at 7° from c and 14.9 at 7° from the normal to the bc plane, with a harmonic mean of 13.5."]}, "run_times": {"this_property": ["r²SCAN single point with band energies, 18 runs (11 atoms, 315 k-points): from 13 s (bands at 128 k-points) to 33 s (bands at 919 k-points) on 16 vCPUs (AMD EPYC), summing to 6.7 min.", "BoltzTraP2, band interpolation and Boltzmann transport, 4 runs (11 atoms, 5 bands): from 5 s (128 irreducible k-points) to 51 s (2,832 irreducible k-points) on 4 vCPUs (AMD EPYC), summing to 75 s.", "BoltzTraP2, band interpolation and Boltzmann transport (11 atoms, 5 bands, 7,352 irreducible k-points): 3.1 min on 32 vCPUs (AMD EPYC).", "Together these used 3.5 vCPU-hours."]}}